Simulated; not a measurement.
{"formula": "ScAu2Sb", "space_group": "P4/mmm", "property": "plasma frequency and Fermi velocity", "method": {"name": "r²SCAN", "program": "The DFT code and BoltzTraP2 26.3.1", "known_error": "In our tests on 28 metals, its plasma frequencies missed the measured ones by 13% in the median and were mostly too high, most of all in the magnets Fe and FeSn, at 1.7 and 2.6 times the measured."}, "notes": ["BoltzTraP2 interpolated the bands from 231 irreducible k-points. The sums over the Fermi surface are at 300 K, without spin–orbit coupling. The plasma frequency is Drude's, unscreened. All electrons are taken to have one mean free path λ, which isn't calculated. Correlations that make electrons heavier are left out."], "structure": {"cell": {"a": 4.142, "c": 4.634}, "sites": [["Sc", "1a", 0, 0, 0], ["Au", "2e", 0, 0.5, 0.5], ["Sb", "1c", 0.5, 0.5, 0]], "relaxed_in": "r²SCAN", "starting_structure": "a calculated one from the Alexandria database"}, "values": {"plasma_frequency_eV": 5.13, "rms_fermi_velocity_1e5_m_per_s": 7.0, "resistivity_times_mean_free_path_1e-16_ohm_m2": 14.4, "lowest_plasma_frequency_eV": 4.8, "highest_plasma_frequency_eV": 5.29, "resistivity_times_mean_free_path_along_best_axis_1e-16_ohm_m2": 14.3, "resistivity_times_mean_free_path_along_worst_axis_1e-16_ohm_m2": 14.5}, "ground_state": {"method": "r²SCAN", "program": "dft", "energy_above_hull_meV_per_atom": 129, "magnetic_order": "none"}, "notes_on_the_results": {"notes": ["The plasma frequency is 5.29 eV in the ab plane and 4.80 along c, with a root mean square of 5.13. On their own k-mesh, these sums have 0.41 states per eV and atom at the Fermi level.", "The resistivity times λ is 14.5 × 10⁻¹⁶ Ω m² in the ab plane and 14.3 along c, with a harmonic mean of 14.4."]}, "run_times": {"this_property": ["r²SCAN single point with band energies, 3 runs (4 atoms, 588 k-points): from 12 s (bands at 100 k-points) to 14 s (bands at 231 k-points) on 4 vCPUs (AMD EPYC), summing to 38 s.", "BoltzTraP2, band interpolation and Boltzmann transport, 2 runs (4 atoms, 4 bands): 9 s (100 irreducible k-points) and 9 s (231 irreducible k-points) on 4 vCPUs (Intel Xeon).", "Together these used 3.7 vCPU-minutes."]}}